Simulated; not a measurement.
{"formula": "Hg2TeSe", "space_group": "I-42d", "property": "Bader charges", "method": {"name": "r²SCAN+rVV10, with Bader's analysis of the density", "program": "our DFT code", "known_error": "In our tests on over 100 crystals, our DFT code's and VASP's mean charges of an element differed by 0.01 e in the median, and by about 0.3 e at most, in perchlorates, where our DFT code's match a calculation with all the electrons."}, "notes": ["A Bader charge is not an oxidation state: in a salt it's usually smaller, and in an alloy it also counts how the atoms share the space.", "Our own script averages the atoms' charges, and gives any maximum of the density on a bond between two like atoms of a non-metal or metalloid to those atoms.", "Electrons between the atoms, as in an electride, count as an atom's unless the density has a maximum there.", "The values leave out spin–orbit coupling."], "caution": "The crystal's structure or ground state is in some doubt; see the notes after the results.", "values": {"mean_charges_e": {"Hg": 0.3, "Te": -0.16, "Se": -0.44}, "mean_basin_volumes_Å3": {"Hg": 28.6, "Te": 38.7, "Se": 31.1}}, "structure": {"cell": {"a": 6.335, "c": 12.662}, "sites": [["Hg", "8d", 0.2696, 0.25, 0.125], ["Te", "4a", 0, 0, 0], ["Se", "4b", 0, 0, 0.5]], "relaxed_in": "r²SCAN+rVV10", "starting_structure": "a calculated one from the Alexandria database"}, "ground_state": {"method": "r²SCAN+rVV10", "program": "our DFT code", "energy_above_hull_meV_per_atom": 17, "magnetic_order": "none"}, "notes_on_the_results": {"notes": ["The remaining notes are on the crystal's structure and ground state.", "The ground state's bands, in r²SCAN+rVV10, touch or overlap only slightly, and that functional can close a real gap."]}, "run_times": {"this_property": ["Our DFT code, r²SCAN+rVV10 single point with Bader charges (8 atoms, 392 k-points): 44 s on 4 vCPUs (AMD EPYC)."]}}